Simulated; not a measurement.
{"formula": "BaMg4Mn6O15", "space_group": "Im-3m", "property": "lattice thermal conductivity", "of": {"temperature_K": 300}, "method": {"name": "the phonons' Boltzmann equation by relaxation times, with three-phonon and isotope scattering but none by electrons or spins, and wave-like tunnelling between branches, on forces from r²SCAN+U", "program": "The DFT code and phono3py 4.13, with our own scripts for the force constants", "known_error": "In our tests near 300 K, some in PBEsol, crystals that were too anharmonic for this method or had imaginary modes came out at 0.3 to 4 times the measured value."}, "notes": ["The crystal is taken as perfectly ordered, and any mixing of its elements on one kind of site, as in a solid solution, would usually lower the conductivity, and greatly if their masses differ widely.", "The forces are those of the ferromagnetic state that was calculated, at 0 K. Heat that the spins carry is left out, and so is their scattering of phonons. That scattering would lower the lattice's part, above all where the spins are disordered. In r²SCAN+U the crystal has no gap, or one of under 0.1 eV. Heat that electrons carry, which is most of a good metal's, is left out, and so is their scattering of phonons. In our test, InAs, InSb and black phosphorus, whose calculated gaps are under 0.1 eV, came within 13% of their measured conductivities. Cu, TiC and θ-TaN came within 15% of the lattice's part in published calculations that have that scattering, but W was 4 times as high. Al was about 2 to 3.5 times as high as published even without it. TiN, HfN, TaC and NbC, which were checked for their high values, were 4 to 9 times as high as published lattice parts.", "An element's sites are numbered in the order in which the structure lists them.", "The supercells' electrons are smeared by 0.2 eV, which weakens any anomaly that comes from the Fermi surface.", "The remaining notes are on the crystal's structure and ground state.", "r²SCAN+U can choose the wrong magnetic order, or give one to a crystal that really has none."], "caution": "Some of these results are doubtful; see the notes after them.", "values": {"conductivity_W_per_m_K": null}, "structure": {"cell": {"a": 8.273}, "sites": [["Ba", "2a", 0, 0, 0], ["Mg", "8c", 0.25, 0.25, 0.25], ["Mn", "12d", 0.25, 0, 0.5], ["O", "6b", 0, 0.5, 0.5], ["O", "24h", 0, 0.266, 0.266]], "relaxed_in": "r²SCAN+U (U = 1.7 eV on Mn)", "starting_structure": "a guess, made by putting other elements into another crystal's structure, and relaxing or resizing it with learned potentials"}, "ground_state": {"method": "r²SCAN+U", "program": "dft", "energy_above_hull_meV_per_atom": 2, "magnetic_order": "ferromagnetic"}, "notes_on_the_results": {"notes": ["The conductivity isn't settled, since the fitted force constants give imaginary phonons, among them one of 173i cm⁻¹ at H (in the Brillouin zone of Im-3m), with 99% of its kinetic energy on O (97% on O1). That may be the fit's error or a real instability.", "With the imaginary modes simply left out, phono3py gives 4.0 W/(m K) at 300 K, as a mean over directions. That is by relaxation times and tunnelling, and without four-phonon scattering. It may be far off, and counts as no value. In our test in DFT, five real crystals with modes of up to 110i cm⁻¹ came out at 0.3 to 1.9 times their measured conductivities.", "A separate calculation of its harmonic spectrum, by frozen waves, found no imaginary mode at its own wavevectors.", "The remaining notes are on the crystal's structure and ground state.", "The crystal's relaxation began in space group R32 with 26 atoms in the primitive cell, and ended within 0.03 Å of the higher symmetry of space group Im-3m.", "The crystal comes out as a metal with its U, which suits insulators: a U favours moments, and an order of charges or orbitals that would open a gap can be missed."]}, "run_times": {"this_property": ["Drawing of randomly displaced supercells: 2 s on 4 vCPUs (AMD EPYC).", "r²SCAN+U single point, 34 runs (spin-polarised): from 2.1 min (78 atoms, 32 k-points) to 15 min (130 atoms, 50 k-points) on 16 vCPUs, summing to 3.2 h.", "phono3py, harmonic phonons, after a fit of force constants to given forces (26 atoms, 343 q-points): 33 s on 16 vCPUs (AMD EPYC).", "phono3py, phonon Boltzmann transport by relaxation times with three-phonon scattering, after a fit of force constants to given forces (26 atoms, 343 q-points): 1.9 min on 16 vCPUs (AMD EPYC).", "Together these used 52 vCPU-hours."]}}